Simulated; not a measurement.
{"formula": "EuMg2H6", "space_group": "P4/mmm", "property": "magnetic ground state among collinear orders", "method": {"name": "r²SCAN", "program": "dft", "known_error": "On compounds whose moments are Eu's in our tests, it told rightly whether a magnet has a net moment or is an antiferromagnet in 40 of 65, gave a net moment to 25 of the 51 antiferromagnets, and gave moments to all 6 that have no magnetic order. Its competing phases and elements may have used one too. Put on one zero, their energies agreed within 0.13 meV per atom in nine of ten, but about one magnetic run in fifty ended in another state."}, "notes": ["The moments are spins alone, and a site's is that within a sphere whose radius is about 0.4 of its atom's shortest bond.", "r²SCAN can make the volume of a compound of divalent Eu 5% too small.", "r²SCAN can choose the wrong magnetic order in a metal."], "caution": "Some of these results are doubtful; see the notes after them.", "values": {"magnetic_order": "ferromagnetic", "kind_of_order_is_decided_in_this_method": false, "net_moment_μB_per_formula_unit": 7.0, "magnetisation_T": 0.74, "site_moments_μB": {"Eu": 6.69}, "list_of_orders": [{"order": "parallel spins", "energy_meV_per_magnetic_atom": 0}, {"order": "spins opposed in none of the Eu–Eu pairs at 3.73 Å and all at 7.96 Å", "energy_meV_per_magnetic_atom": 0.3}, {"order": "spins opposed in 1/4 of the Eu–Eu pairs at 3.73 Å and none at 7.96 Å", "energy_meV_per_magnetic_atom": 11.0}, {"order": "spins opposed in half of the Eu–Eu pairs at 3.73 Å and all at 7.96 Å", "energy_meV_per_magnetic_atom": 19.9}, {"order": "spins opposed in all of the Eu–Eu pairs at 3.73 Å and all at 7.96 Å", "energy_meV_per_magnetic_atom": 24}]}, "structure": {"cell": {"a": 3.725, "c": 7.962}, "sites": [["Eu", "1a", 0, 0, 0], ["Mg", "2h", 0.5, 0.5, 0.2738], ["H", "1c", 0.5, 0.5, 0], ["H", "1d", 0.5, 0.5, 0.5], ["H", "4i", 0, 0.5, 0.208]], "relaxed_in": "r²SCAN", "starting_structure": "a calculated one from the Materials Project"}, "ground_state": {"method": "r²SCAN", "program": "dft", "energy_above_hull_meV_per_atom": 0}, "notes_on_the_results": {"notes": ["By their coarse meshes of k-points, the list's energies can be several meV off.", "The magnetic order is undecided, since the lowest states are too close to rank with confidence. One of them has opposed spins and no net moment, and the values are for another.", "This is the lowest state found from seven collinear starts. The list's distances and energies, per Eu, are from rougher runs with fewer k-points, on the structure relaxed from parallel spins. With the full k-points, and relaxed only where that promised a gain, the best other state lies 0.2 meV per Eu higher. The gap depends on the order: in r²SCAN and on the same k-points, another state, with opposed spins and no net moment, has a gap of 0.21 eV. The list leaves out further states, from +19.9 up.", "It is a half-metal, with its gap in the minority spin. r²SCAN puts europium's filled 4f states too high, which often closes a gap, and then makes its magnetic order and spin polarisation unreliable. In that functional the crystal's electrons nearly fill whole bands, so the real one may well be a semiconductor."]}}